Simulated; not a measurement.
{"formula": "RbAgPu2S4", "space_group": "Cmcm", "property": "magnetic ground state among collinear orders", "method": {"name": "r²SCAN+rVV10", "program": "dft", "known_error": "On compounds of Ce, Yb and the actinides in our tests, it told rightly whether a magnet has a net moment or is an antiferromagnet in 29 of 41, and gave moments to 30 of 43 that have no magnetic order."}, "notes": ["The moments are spins alone, and a site's is that within a sphere whose radius is about 0.4 of its atom's shortest bond.", "A label such as S1 counts that element's sites, in the structure's order.", "The values with spin–orbit coupling rest on a further run, with no atom moved and the spins started along c. All the others leave it out. A small change in an actinide's spin doesn't show that the coupling matters little.", "A partly filled 5f shell has several states in r²SCAN, and a calculation can end in one that is up to 0.1 eV per atom above the lowest, with another gap and another ranking of the magnetic orders.", "The moments on plutonium are the spins alone, without the orbital moment, which opposes the spin and is usually as large or larger. The real moments on plutonium, and their order, may be quite different, or they may vanish. With five 5f electrons plutonium's real moment is about 1 μB at most, and with six it is zero, so a larger spin here doesn't mean a larger real moment.", "r²SCAN puts the filled 5f levels of plutonium too high and the empty ones too low, so the real gap may be much wider than r²SCAN's.", "The ground state's two gaps alone don't show whether spin–orbit coupling has inverted the bands."], "caution": "Some of these results are doubtful; see the notes after them.", "structure": {"cell": {"a": 4.122, "b": 13.923, "c": 14.135}, "sites": [["Rb", "4c", 0, 0.1163, 0.25], ["Ag", "4c", 0, 0.8389, 0.25], ["Pu", "8f", 0, 0.37, 0.062], ["S", "4a", 0, 0, 0], ["S", "4c", 0, 0.4408, 0.25], ["S", "8f", 0, 0.2594, 0.6023]], "relaxed_in": "r²SCAN+rVV10", "starting_structure": "a calculated one from the Alexandria database"}, "values": {"magnetic_order": "ferromagnetic", "kind_of_order_is_decided_in_this_method": false, "net_moment_μB_per_formula_unit": 10.0, "magnetisation_T": 0.57, "site_moments_μB": {"Pu": 4.74, "S1": -0.07, "S2": -0.05, "S3": -0.06}, "with_spin_orbit": {"sizes_of_spin_moments_μB": {"Pu": 4.57}, "net_spin_moment_μB_per_formula_unit": 9.72}, "without_it_on_the_same_k_points": {"sizes_of_spin_moments_μB": {"Pu": 4.74}, "net_spin_moment_μB_per_formula_unit": 10.0}, "list_of_orders": [{"order": "spins opposed in none of the Pu–Pu pairs at 4.02 Å, all at 4.30 Å, none at 5.31 Å and none at 5.76 Å", "energy_meV_per_magnetic_atom": -0.2}, {"order": "parallel spins", "energy_meV_per_magnetic_atom": 0}, {"order": "spins opposed in none of the Pu–Pu pairs at 4.02 Å, all at 4.30 Å, all at 5.31 Å and none at 5.76 Å", "energy_meV_per_magnetic_atom": 3.4}, {"order": "spins opposed in all of the Pu–Pu pairs at 4.02 Å, all at 4.30 Å, none at 5.31 Å and all at 5.76 Å", "energy_meV_per_magnetic_atom": 3.9}]}, "ground_state": {"method": "r²SCAN+rVV10", "program": "dft", "energy_above_hull_meV_per_atom": 14}, "notes_on_the_results": {"notes": ["By their coarse meshes of k-points, the list's energies can be several meV off.", "The magnetic order is undecided, since the lowest states are too close to rank with confidence. One of them has opposed spins and no net moment, and the values are for another. The pairs that S bridges at over 140° are Pu–S–Pu at 5.76 Å (180°).", "No state is clearly lower than this one, of those found from 14 collinear starts. The list's distances and energies, per Pu, are from rougher runs with fewer k-points, on the structure relaxed from parallel spins. With the full k-points, and relaxed only where that promised a gain, the best other state lies 0.3 meV per Pu lower. That is so slight that parallel spins are shown by convention. The gap depends on the order: in r²SCAN+rVV10 and on the same k-points, another state, with opposed spins and no net moment, has a gap that is 0.42 eV wider. The list leaves out further states, from +5.1 up."]}}